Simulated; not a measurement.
{"formula": "SrTm2O4", "space_group": "Pnma", "property": "lattice thermal conductivity", "of": {"temperature_K": 300}, "method": {"name": "the phonons' Boltzmann equation with three-phonon, four-phonon and isotope scattering, and wave-like tunnelling between branches, on forces from r²SCAN", "program": "Our DFT code, phono3py 4.13 and FourPhonon 1.3, with our own scripts for the force constants", "known_error": "In our test of r²SCAN near 300 K on 44 crystals that are bonded in three dimensions, it lay typically 13% above single crystals' measured values and 50% above polycrystals', and one in ten was off by a factor of 2."}, "notes": ["The conductivity is a mean over directions, for the perfect lattice as it is at 0 K, whether or not that survives to this temperature.", "The force constants were fitted to the forces in 50 randomly displaced supercells, with Born charges found by perturbation theory in our DFT code with r²SCAN.", "The strongest bonds set the cubic forces' share, which says little of a loosely held atom.", "The carriers' medians are weighted by the heat that each mode carries, and that of the free path needn't be the product of the other two. These medians follow whichever modes still carry the heat, so more scattering can raise them.", "The carriers' speed along a direction is only its part that way, and the figures that name no direction are of the mean.", "Branches are counted from the lowest at each wavevector.", "The phonons' mesh has 195 wavevectors, and a listed mode's share of the heat is that of all its equivalent wavevectors together. The modes nearest Γ also stand for the longer waves that the mesh misses, so their shares, and those of the lowest frequencies, depend on the mesh.", "Tunnelling between branches is in the conductivity, and is left out of the shares of the heat and of the medians.", "The 4f levels of Tm, which scatter phonons and hold heat in a real crystal, are left out.", "An element's sites are numbered in the order in which the structure lists them.", "Wavevectors q are in the reciprocal axes of the conventional cell.", "Our tests of these vibrations against measurement had no crystal with a partly filled 4f shell in the core.", "The remaining notes are on the crystal's structure and ground state.", "Tm is calculated as trivalent, with its 4f electrons held in the core, so their moment and levels are left out. Its PAW file is pslibrary's, regenerated with an added f projector that was set by agreement with VASP.", "Tm's empty 4f level may really lie below the conduction band, and narrow the gap.", "The gap in r²SCAN is usually too narrow, unless a real 4f level lies inside it."], "structure": {"cell": {"a": 9.966, "b": 3.344, "c": 11.744}, "sites": [["Sr", "4c", 0.2467, 0.25, 0.1504], ["Tm", "4c", 0.0745, 0.25, 0.388], ["Tm", "4c", 0.0781, 0.25, 0.8907], ["O", "4c", 0.0747, 0.25, 0.5764], ["O", "4c", 0.2898, 0.25, 0.8296], ["O", "4c", 0.3773, 0.25, 0.5201], ["O", "4c", 0.4827, 0.25, 0.2834]], "relaxed_in": "r²SCAN", "starting_structure": "a measured one from the Crystallography Open Database"}, "values": {"conductivity_W_per_m_K": 6.1, "conductivity_by_axis_W_per_m_K": {"a": 4.1, "b": 10, "c": 3.9}, "isotopically_pure_conductivity_W_per_m_K": 6.1, "conductivity_in_100_nm_grains_W_per_m_K": 4.2, "conductivity_by_axis_within_one_100_nm_grain_W_per_m_K": {"a": 2.7, "b": 7.3, "c": 2.5}, "frequency_below_which_heat_is_carried_in_100_nm_grains_cm-1": {"50%": 86, "90%": 163}, "percent_of_heat_by_the_lowest_three_branches_in_100_nm_grains": 36, "lattice_thermal_diffusivity_mm2_per_s": 2.5, "isochoric_heat_capacity_MJ_per_m3_K": 2.47, "heat_carriers": {"median_free_path_nm": 33, "median_speed_km_per_s": 2.6, "median_lifetime_ps": 11, "percent_of_heat_capacity_that_carries_half_the_heat": 1.0}, "heat_carriers_along_the_best_direction": {"median_speed_km_per_s": 2.0, "median_lifetime_ps": 7.0, "percent_of_heat_capacity_that_carries_half_the_heat": 1.6}, "heat_carriers_along_the_worst_direction": {"median_speed_km_per_s": 2.1, "median_lifetime_ps": 20, "percent_of_heat_capacity_that_carries_half_the_heat": 0.23}, "frequency_below_which_heat_is_carried_cm-1": {"50%": 63, "90%": 149}, "percent_of_heat_by_frequency_cm-1": {"0 to 20": 3, "20 to 40": 22, "40 to 60": 21, "60 to 80": 14, "80 to 100": 9, "100 to 120": 10, "120 to 140": 7, "140 to 160": 5, "160 to 180": 2, "over 180": 5}, "percent_of_heat_by_branch": {"1": 17, "2": 21, "3": 13, "4": 3, "5": 6, "6": 1, "7 to 84": 38}, "modes_that_carry_the_most_heat": [{"branch": 3, "at": "q = (0, 1/13, 0)", "equivalent_wavevectors": 2, "frequency_cm-1": 46, "speed_km_per_s": 5.8, "lifetime_ps": 50, "percent_of_heat": 5.6}, {"branch": 2, "at": "q = (1/5, 1/13, 1/3)", "equivalent_wavevectors": 8, "frequency_cm-1": 44, "speed_km_per_s": 3.0, "lifetime_ps": 31, "percent_of_heat": 3.2}, {"branch": 3, "at": "q = (1/5, 1/13, 0)", "equivalent_wavevectors": 4, "frequency_cm-1": 54, "speed_km_per_s": 5.3, "lifetime_ps": 20, "percent_of_heat": 3.1}, {"branch": 2, "at": "q = (0, 1/13, 1/3)", "equivalent_wavevectors": 4, "frequency_cm-1": 39, "speed_km_per_s": 3.0, "lifetime_ps": 51, "percent_of_heat": 2.9}, {"branch": 3, "at": "q = (1/5, 0, 0)", "equivalent_wavevectors": 2, "frequency_cm-1": 33, "speed_km_per_s": 4.8, "lifetime_ps": 32, "percent_of_heat": 2.0}, {"branch": 2, "at": "q = (1/5, 1/13, 0)", "equivalent_wavevectors": 4, "frequency_cm-1": 32, "speed_km_per_s": 3.1, "lifetime_ps": 38, "percent_of_heat": 2.0}, {"branch": 5, "at": "q = (0, 1/13, 1/3)", "equivalent_wavevectors": 4, "frequency_cm-1": 66, "speed_km_per_s": 4.8, "lifetime_ps": 12, "percent_of_heat": 1.9}, {"branch": 2, "at": "q = (1/5, 0, 0)", "equivalent_wavevectors": 2, "frequency_cm-1": 19, "speed_km_per_s": 2.8, "lifetime_ps": 87, "percent_of_heat": 1.9}], "heat_capacity_weighted_anharmonic_linewidth_percent_of_frequency": 2.2, "cubic_forces_at_classical_thermal_displacements_percent_of_harmonic": 15, "four_phonon_percent_of_heat_carrying_phonons_scattering": 6, "tunnelling_percent_of_conductivity": 7}, "ground_state": {"method": "r²SCAN", "program": "our DFT code", "energy_above_hull_meV_per_atom": 0, "magnetic_order_without_4f_moments": "none"}, "notes_on_the_results": {"notes": ["The conductivity would be 6% higher without four-phonon scattering, and 1% lower in the relaxation-time approximation.", "Our own correction for the longest sound waves, which phono3py's mesh samples poorly, gives 14% of the conductivity.", "The grains' walls are taken to scatter every phonon. The conductivity in grains includes 0.40 W/(m K) of tunnelling, which was calculated again with the walls' scattering added to the modes' widths. The values by axis within one grain include tunnelling.", "Tunnelling isn't calculated again for the mean values without four-phonon scattering and with one isotope of each element, but is held at 0.40 W/(m K).", "By the fitted force constants, the lowest optical mode at Γ is 60 cm⁻¹, moving the atoms mostly along b, with 85% of its kinetic energy on Tm (84% on Tm1); and the lowest mode of the waves that double the cell, at q = (0, 0, 1/2), is 40 cm⁻¹, moving the atoms mostly along a, with 71% of its kinetic energy on Tm (37% on Tm1 and 34% on Tm2), 17% on Sr and 12% on O. Under 40 cm⁻¹ the fit can be off by tens of cm⁻¹, and can hide a weak instability. A mode can be low because its atoms are heavy, so these shares needn't show which atom is held most loosely.", "A separate calculation of its harmonic spectrum, by frozen waves, found no imaginary mode at its own wavevectors."]}, "run_times": {"this_property": ["Drawing of randomly displaced supercells: 2 s on 4 vCPUs (Intel Xeon).", "Our DFT code, r²SCAN single point, 54 runs: from 10 s (140 atoms, 1 k-point) to 33 s (140 atoms, 4 k-points) on 16 vCPUs (AMD EPYC), summing to 15 min.", "Our DFT code, r²SCAN DFPT permittivity and Born charges with their ground state (28 atoms, 24 k-points, 160-point k-mesh for the field's response in a reduced basis): 6.7 min on 16 vCPUs (AMD EPYC).", "phono3py and FourPhonon, phonon Boltzmann transport with three-phonon scattering and randomly sampled four-phonon processes, after a fit of force constants to given forces (28 atoms, 195 three-phonon q-points): 6.0 min on 16 vCPUs (AMD EPYC).", "Together these used 7.3 vCPU-hours."]}}